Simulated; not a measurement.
{"formula": "TaSb3O8", "space_group": "Pc", "property": "large polarons", "method": {"name": "r²SCAN, by Fröhlich's model and Feynman's solution of it, from the band masses, the Born charges and the vibrations at Γ", "program": "dft", "known_error": "In our tests on six simple semiconductors and halides, the electrons' coupling lay within 20% of the value that follows from measurements in five (listed by Devreese, arXiv:cond-mat/0004497) and was half of it in CuCl (whose measured phonon we took from memory), and holes, edges of d or f bands and compounds of Pb, Bi or Po weren't tested."}, "notes": ["Spin–orbit coupling is left out. Where an edge is made of the levels of Ta or Sb, other than s levels, it can change that carrier's mass severalfold, and the other values change with the mass.", "Masses are in electron masses, at the polar phonons' energy from each band edge, and α is the Fröhlich coupling. The model leaves out short-range forces, which can trap a carrier whatever its α.", "Here k is in the reciprocal vectors of the cell that is given.", "The remaining notes are on the crystal's structure and ground state.", "The gap in r²SCAN is typically 20 to 30% too narrow, by our tests."], "values": {"electron_frohlich_coupling": 2.03, "electron_polaron_binding_meV": 130, "electron_polaron_mass_m_e": 0.89, "hole_frohlich_coupling": 5.19, "hole_polaron_binding_meV": 350, "hole_polaron_mass_m_e": null, "mean_longitudinal_polar_phonon_meV": 63}, "structure": {"cell": {"a": 4.896, "b": 5.506, "c": 12.825, "beta": 112.31}, "sites": [["Ta", "2a", 0, 0.1194, 0], ["Sb", "2a", 0.2938, 0.2239, 0.7512], ["Sb", "2a", 0.5074, 0.381, 0.5032], ["Sb", "2a", 0.7044, 0.2715, 0.2521], ["O", "2a", 0.1712, 0.3921, 0.9554], ["O", "2a", 0.2373, 0.1096, 0.4521], ["O", "2a", 0.3241, 0.0977, 0.1602], ["O", "2a", 0.4965, 0.4011, 0.6617], ["O", "2a", 0.5094, 0.4302, 0.3482], ["O", "2a", 0.6852, 0.0706, 0.8498], ["O", "2a", 0.7634, 0.3321, 0.0568], ["O", "2a", 0.8492, 0.1673, 0.5596]], "relaxed_in": "r²SCAN", "starting_structure": "a calculated one from the Materials Project"}, "ground_state": {"method": "r²SCAN", "program": "dft", "energy_above_hull_meV_per_atom": 0, "magnetic_order": "none"}, "notes_on_the_results": {"notes": ["ε∞ is 5.02 and ε₀ is 35.7, and 1/ε∞ − 1/ε₀, as a mean over directions, is 0.167. The longitudinal polar modes that screen most lie between 28 and 98 meV. One mean stands for them only roughly.", "Electrons, at the zone-boundary point k = (0.5, 0.5, 0): the conductivity mass is 0.59, and α uses ⟨√m⟩² = 0.61. Summed over the polar modes, α is 2.03, and with a mean phonon of 62 meV the length √(ħ/2mω) is 10.0 Å. The polaron is bound by 130 meV, and its mass is 0.89.", "Holes, at a point near k = (0.16, 0, 0.18): the conductivity mass is 4.0, and α uses ⟨√m⟩² = 4.0. Summed over the polar modes, α is 5.19, and with a mean phonon of 62 meV the length √(ħ/2mω) is 3.9 Å. The polaron is bound by 350 meV, and its mass is 18. With the band's anisotropy, the coupling adds to the polaron's mass, to first order, as α = 5.57 would in a round band. By direction and band, the masses run from about 2.2 to 7.2 or more, so one mass stands for them only roughly. The polaron's mass counts as no value, since at so strong a coupling it rises steeply with any error in α, and the carrier may trap itself.", "Each band within 0.12 eV of an edge is calculated out to 0.4 Å⁻¹ from it, and interpolated smoothly between the calculated directions. The conductivity mass is from the carriers' mean squared speed in those bands, by Boltzmann's weights. Their kT is set to two fifths of the phonons' energy, so that a parabolic band's current would be carried at that energy.", "For the coupling and the range of masses, a band is taken as a parabola in each direction, which understates α and the polaron's mass where it flattens further out. Where it doesn't reach the phonons' energy, the parabola is fitted where it comes nearest to that, and is rough. In the coupling, a split-off band counts by its Boltzmann factor at 300 K, or is left out if it's over 0.04 eV away and flat in some direction. A polaron's mass is the conductivity mass times the factor that Feynman's whole solution gives for the ellipsoid that best fits its band.", "The remaining notes are on the crystal's structure and ground state.", "An estimate puts this formula's other structure higher. It rests on a stored DFT result in the DFT code's r²SCAN+D4, shifted by a fit to the scale of the DFT code's r²SCAN. Only the shift depends on a structure that a learned potential relaxed."]}, "run_times": {"this_property": ["r²SCAN DFPT Γ-point phonons, permittivity and Born charges with their ground state (24 atoms, 32 k-points, further k-points of its own for the field's response): 95 s on 16 vCPUs (Intel Xeon).", "r²SCAN single point with band energies, 2 runs (24 atoms, 32 k-points): 59 s (bands at 105 k-points) and 66 s (bands at 197 k-points) on 16 vCPUs (Intel Xeon).", "r²SCAN single point with band energies (24 atoms, 32 k-points, bands at 1 k-point): 19 s on 4 vCPUs (Intel Xeon).", "Together these used 60 vCPU-minutes."]}}